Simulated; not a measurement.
{"formula": "C8H3NOS2", "space_group": "P2_1/c", "property": "effective masses", "method": {"name": "r²SCAN+rVV10 without spin–orbit coupling or phonons, as the bare bands' conductivity masses, averaged over each edge's carriers at 300 K", "program": "The DFT code and BoltzTraP2 26.3.1", "known_error": "We have no test on crystals of molecules or on bands as narrow as its electrons', whose masses depend strongly on the functional, and whose real carriers often hop as small polarons."}, "notes": ["A carrier's mass is the harmonic mean over directions.", "The distance to the next band is the least at one k-point, among the states within 0.1 eV of the edge.", "A density-of-states mass gives the effective density of states at 300 K, and can lie under the conductivity mass where a band isn't parabolic.", "Values are capped at 50 mₑ. A heavier mass is only rough, and the interpolation's noise can make it far too light.", "Coordinates of k are in the reciprocal axes of the conventional cell.", "The remaining notes are on the crystal's structure and ground state.", "In a crystal of molecules, the gap in r²SCAN+rVV10 was typically 35 to 45% narrower than by G₀W₀ in our tests."], "values": {"electron_mass_mₑ": 5.4, "electron_masses_by_direction_mₑ": {"at 20° from a": 4.3, "at 20° from the normal to the ab plane": 5.4, "along b": 7.0}, "electron_density_of_states_mass_mₑ": 3.8, "effective_density_of_conduction_states_at_300_K_per_cm3": 1.8e+20, "conduction_bottom_at": "zone-boundary point k = (0.5, 0, 0)", "distance_to_the_next_conduction_band_eV": 0.0, "hole_mass_mₑ": 2.7, "hole_masses_by_direction_mₑ": {"along a": 0.93, "along b": "over 50", "normal to the ab plane": "over 50"}, "hole_density_of_states_mass_mₑ": 6.6, "effective_density_of_valence_states_at_300_K_per_cm3": 4.3e+20, "valence_top_at": "Γ", "distance_to_the_next_valence_band_eV": 0.0}, "structure": {"cell": {"a": 3.779, "b": 14.75, "c": 13.547, "beta": 92.91}, "sites": [["C", "4e", 0.0344, 0.1418, 0.009], ["C", "4e", 0.1095, 0.6675, 0.4003], ["C", "4e", 0.1737, 0.7402, 0.8822], ["C", "4e", 0.181, 0.6027, 0.3286], ["C", "4e", 0.2279, 0.5639, 0.8915], ["C", "4e", 0.3069, 0.7143, 0.7917], ["C", "4e", 0.3126, 0.6301, 0.2395], ["C", "4e", 0.3766, 0.721, 0.2205], ["H", "4e", 0.1334, 0.5317, 0.3439], ["H", "4e", 0.3676, 0.5808, 0.1832], ["H", "4e", 0.4823, 0.742, 0.1512], ["O", "4e", 0.2229, 0.0145, 0.4164], ["N", "4e", 0.1582, 0.1236, 0.9351], ["S", "4e", 0.0887, 0.6555, 0.9664], ["S", "4e", 0.3738, 0.5989, 0.7753]], "relaxed_in": "r²SCAN+rVV10", "starting_structure": "a measured one from the Crystallography Open Database"}, "ground_state": {"method": "r²SCAN+rVV10", "program": "dft", "energy_above_hull_meV_per_atom": 289, "magnetic_order": "none"}, "notes_on_the_results": {"notes": ["Holes, whose edge lies at Γ: 0.93 mₑ along a, 60 along b and 99 normal to the ab plane, with a harmonic mean of 2.73. Their density-of-states mass, with all bands and valleys, is 6.62 mₑ. At the edge's own wavevector, the next band lies 0.02 eV lower. Among the states within 0.1 eV of the edge, that vertical distance falls to zero."]}, "run_times": {"this_property": ["r²SCAN+rVV10 single point with band energies, 5 runs (60 atoms, 12 k-points): from 22 s (bands at 29 k-points) to 3.3 min (bands at 320 k-points) on 16 vCPUs (Intel Xeon), summing to 11 min.", "BoltzTraP2, band interpolation and Boltzmann transport (60 atoms, 8 bands, 414 irreducible k-points): 3 s on 4 vCPUs (AMD EPYC).", "Together these used 2.9 vCPU-hours."]}}